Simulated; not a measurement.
{"formula": "Ac2NiSnO6", "space_group": "P2_1/c", "property": "orbital make-up of the electronic states", "method": {"name": "r²SCAN+U (U = 2.4 eV on Ni), with Löwdin's projections of the states", "program": "our DFT code", "known_error": "In our tests on eleven compounds of Cr to Ni, VASP's U, which acts on other orbitals than our DFT code's, gave the d states 1 to 9 points more of the valence edge, in one made the lowest empty state another band's, and moved the d states' centre up by up to 0.4 eV and the anion's p down by up to 0.6 in the five where those were compared, while another choice of orbitals often changes a share by 10 to 60% of itself."}, "notes": ["Our DFT code projects the states on free atoms' orbitals, made orthogonal by Löwdin's method, and our own script averages over energy, so counts and shares are approximate.", "A shell's centre is the mean energy of the middle 80% of its filled states, over all its element's atoms, and its marks are the means around their 10% and 90% points. Its count includes its share of the bonds, so a formally empty shell has one too.", "What a shell has below the lowest energy that is counted, as in the 2s bands of N, O and F, is left out, so its count can be short.", "Energies are from the valence-band top, and states are counted down to −12 eV, or −17 for Sn 5s. A shell may have gaps between its marks, so its centre is a mean and needn't be a level. Weight in a distant band can pull a mark far out, and the centre too.", "The U lowers the filled states of the shell that it acts on and raises the empty ones, so these figures depend on its size.", "The shares of the highest filled and the lowest empty state are means over any states that are degenerate with them. Those within 0.3 eV can differ, since a flatter band nearby can outweigh that state.", "The rest of the states lies in shells that aren't named, such as most elements' outer s, or in no orbital, as between the atoms. At the lowest empty state it is so large that the named shells are a poor description. Most metals' empty p shells aren't projected on, so their neighbours' counts and shares take in part of that weight.", "The d shell of Ac is wide enough to take in part of the neighbours' states, so its weight in the filled states can be too high.", "The f shell of Ac is empty in the free atom, so its count is mixed in from other states, and its weight in the filled states depends much on the projection.", "These states are calculated without spin–orbit coupling, which would split Sn 5p.", "The remaining notes are on the crystal's structure and ground state.", "In our tests on oxides of divalent Mn or Ni, the gap in r²SCAN with a U was mostly too narrow, by up to 1.8 eV.", "r²SCAN+U can choose the wrong magnetic order, or give one to a crystal that really has none."], "structure": {"cell": {"a": 5.771, "b": 5.753, "c": 9.963, "beta": 125.31}, "sites": [["Ni", "2a", 0, 0, 0], ["Ac", "4e", 0.2434, 0.0255, 0.7494], ["Sn", "2d", 0.5, 0, 0.5], ["O", "4e", 0.1855, 0.2202, 0.4615], ["O", "4e", 0.2417, 0.7229, 0.461], ["O", "4e", 0.3237, 0.0131, 0.252]], "relaxed_in": "r²SCAN+U (U = 2.4 eV on Ni)", "starting_structure": "a calculated one from the Alexandria database"}, "values": {"filled_shells": {"Ni 3d": {"electrons_per_atom": 8.2, "centre_eV": -2.66, "lower_mark_eV": -4.9, "upper_mark_eV": -0.8}, "Ac 6d": {"electrons_per_atom": 1.1, "centre_eV": -2.84, "lower_mark_eV": -4.9, "upper_mark_eV": -1.3}, "Ac 5f": {"electrons_per_atom": 0.4, "centre_eV": -2.55, "lower_mark_eV": -5.7, "upper_mark_eV": -1.0}, "Sn 5s": {"electrons_per_atom": 0.6, "centre_eV": -6.74, "lower_mark_eV": -7.3, "upper_mark_eV": -3.6}, "Sn 5p": {"electrons_per_atom": 0.8, "centre_eV": -4.12, "lower_mark_eV": -5.3, "upper_mark_eV": -2.0}, "O 2p": {"electrons_per_atom": 4.9, "centre_eV": -2.32, "lower_mark_eV": -4.8, "upper_mark_eV": -0.9}}, "shares_within_0.3_eV_of_the_valence_band_top_percent": {"O 2p": 72, "Ni 3d": 22, "Ac 5f": 1, "Ac 6d": 1, "the rest": 3}, "shares_within_0.3_eV_of_the_conduction_band_bottom_percent": {"Ni 3d": 67, "Sn 5s": 10, "O 2p": 9, "Ac 6d": 1, "Ac 5f": 1, "Sn 5p": 1, "the rest": 11}, "shares_of_the_highest_filled_state_percent": {"O 2p": 74, "Ni 3d": 22, "Ac 6d": 1, "Ac 5f": 1, "the rest": 3}, "shares_of_the_lowest_empty_state_percent": {"Sn 5s": 23, "O 2p": 12, "Ac 5f": 1, "the rest": 64}}, "ground_state": {"method": "r²SCAN+U", "program": "our DFT code", "energy_above_hull_meV_per_atom": 0, "magnetic_order": "antiferromagnetic"}, "run_times": {"this_property": ["Our DFT code, r²SCAN+U single point with density of states (40 atoms, 3×3×3 k-mesh, 7×7×7 k-mesh for the density of states, spin-polarised): 11 min on 16 vCPUs (Intel Xeon)."]}}